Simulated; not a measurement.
{"formula": "Cr3PdN", "space_group": "P-4m2", "property": "dilute substitutional solute", "of": {"solute": "Si"}, "method": {"name": "r²SCAN supercell, relaxed in a fixed cell and corrected for its strain", "program": "dft", "known_error": "In pure non-magnetic metals, plain r²SCAN missed 22 measured heats of solution by 0.13 eV on average and up to 0.5, 32 changes of volume by 0.6 Å³ and up to 3.8, with transition metals' the worst, and 18 bindings with a vacancy by 0.07 eV and up to 0.2, and all three heats at saturation were 0.3 to 0.7 eV too high; no compound was checked; no magnet was checked in this functional."}, "notes": ["One atom of Si took the place of one of Pd or Cr or N in an antiferromagnetic supercell of 80 atoms that repeats every 11.2 Å, and the atoms were relaxed in the fixed cell. Each of four unlike sites was calculated.", "An element's sites are numbered in the order in which the structure lists them.", "The remaining notes are on the crystal's structure and ground state.", "A non-collinear magnetic order, of which none was calculated, may be lower.", "r²SCAN can give a metal moments that are too large, or that the real one lacks, and can choose the wrong order.", "r²SCAN's large moments on Cr made several metals' volumes over 5% too large in our tests.", "r²SCAN puts the magnetic metals Cr, Fe and Co too low in energy beside many of their compounds, so this crystal's energy above the hull may be too high."], "caution": "Some of these results are doubtful; see the notes after them.", "values": {"replaces": "Pd", "heat_of_solution_from_its_element_eV": -0.38, "chemical_potential_of_the_replaced_atom_for_that_heat_from_its_element_eV": -0.3, "heat_of_solution_at_saturation_eV": 1.16, "change_of_volume_Å3_per_solute_atom": -2.0}, "structure": {"cell": {"a": 3.943, "c": 4.037}, "sites": [["Cr", "1a", 0, 0, 0], ["Cr", "2g", 0, 0.5, 0.4733], ["Pd", "1b", 0.5, 0.5, 0], ["N", "1d", 0, 0, 0.5]], "relaxed_in": "r²SCAN", "starting_structure": "a calculated one from the Materials Project"}, "ground_state": {"method": "r²SCAN", "program": "dft", "energy_above_hull_meV_per_atom": 24, "magnetic_order": "antiferromagnetic"}, "notes_on_the_results": {"notes": ["Its heat of solution on Pd is −0.38 eV, counted from Si (space group Fd-3m), so dissolving it gives off heat. By these energies the host lies above a mixture of other phases, and so can't grow in equilibrium. The conditions that those would set stand in for its growth, with a chemical potential, counted from the element at 0 K, of −0.30 eV for Pd. The heat would be 0.27 eV on Cr2, 0.38 eV on Cr1 and 2.73 eV on N. At saturation the heat on Pd is 1.16 eV, with chemical potentials, counted from the elements at 0 K, of −1.54 eV for Si and −0.30 eV for Pd, in equilibrium with elemental Cr, solid CrPd (structure by analogy) and solid Pd₃Si from the Materials Project. That heat depends on how stable solid CrPd really is, for which only a predicted structure was used. The higher the heat at saturation, the less dissolves. The host lies 24 meV per atom above its competing phases of other formulas, and is taken as level with them for the chemical potentials, which is a convention: setting them by the host and some of those phases could move a heat by many times that much.", "With the Si on Pd, relaxing moves the nearest atoms: 12 Cr by between 0.13 Å inwards and 0.03 Å outwards. The Si stays on the site, and as nearest neighbours has 12 Cr at 2.62 to 2.93 Å. By the cell's stress and the host's bulk modulus, each atom of Si would shrink the crystal by 2.0 Å³, or 16% of a mean atom's volume. The Si itself has next to no moment. The cell has a net moment of 0.59 μB.", "On Cr2 the Si would change the volume by −1.7 Å³, and has 2 N at 1.94 Å. On Cr1 it would change the volume by −0.1 Å³, and has 2 N at 2.05 Å. On N it would change the volume by +12.7 Å³, ends 2.13 Å off the site, and has 4 Cr at 2.25 to 2.52 Å and 2 Pd at 2.27 Å.", "No site between the atoms was calculated. Each cell was relaxed again after the Si had been pushed 0.3 Å off its place, so that no symmetry could hold it. That lowered the cell's energy by 1.66 eV for the lone Si on N, and the results above are for that form. A lower form may still have been missed. Zero-point motion and the entropy of vibrations are left out.", "The remaining notes are on the crystal's structure and ground state.", "The crystal's relaxation began in space group Pm-3m with 5 atoms in the primitive cell, and didn't keep that symmetry."]}, "run_times": {"this_property": ["Choice of a supercell: 2 s on 16 vCPUs (AMD EPYC).", "r²SCAN single point, 7 runs (spin-polarised): from 8 s (10 atoms, 1,152 k-points) to 7.2 min (80 atoms, 144 k-points) on 16 vCPUs, summing to 22 min.", "r²SCAN single point (80 atoms, 144 k-points, spin-polarised): 4.8 min on 32 vCPUs (AMD EPYC).", "r²SCAN relaxation in a fixed cell, 13 runs (80 atoms, 16 k-points, spin-polarised): from 52 s (6 steps) to 19 min (15 steps) on 16 vCPUs, summing to 54 min.", "Together these used 23 vCPU-hours.", "Its runs, timed or not, include those on the perfect crystal, but not any shared ones behind its elements' energies and its competing phases."]}}